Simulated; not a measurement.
{"formula": "PdZn2In", "space_group": "P6_3/mmc", "property": "relaxed structure and formation energy", "method": {"name": "r²SCAN", "program": "dft", "known_error": "On alloys and other crystals with few anions or none in our tests, it missed measured formation enthalpies by 0.05 eV per atom and volumes by 1.5% on average. Its competing phases and elements may have used any of our builds. Put on one zero, their energies agreed within 0.13 meV per atom in nine of ten, but about one magnetic run in fifty ended in another state."}, "notes": ["A learned potential took the relaxation's first steps, and DFT finished it. No distortion of lower symmetry was looked for, except any that an order of spins or orbitals brings, so the crystal may be unstable against one.", "The hull is built from a list of measured and predicted phases of these elements, in the same method. Most of those were relaxed by a learned potential and then loosely by DFT, which in a few left the potential's cell as it was.", "In our tests the cohesive energies of 22 transition metals missed by 0.4 eV per atom on average, and a compound carries its elements' errors in proportion.", "The states at the Fermi level are averaged over about 0.1 eV.", "The formation energy is relative to fcc Pd (ferromagnetic in r²SCAN, unlike the real metal; the moments lower that metal by about 10 meV per Pd atom), hcp Zn and tetragonal In.", "Our list of phases has no other structure of this formula, so none was compared."], "values": {"formation_energy_eV_per_atom": -0.253, "energy_above_hull_meV_per_atom": 131, "cohesive_energy_eV_per_atom": 2.61, "band_gap_eV": 0.0, "states_at_fermi_level_per_eV_per_atom": 0.24, "unenhanced_sommerfeld_coefficient_mJ_per_K2_per_mol_of_atoms": 0.57, "density_g_per_cm3": 8.47, "volume_Å3_per_atom": 17.24, "magnetic_order": "none", "dimensions_of_bonding": 3, "is_polar": false, "nearest_neighbours_Å": {"Pd–Zn": 2.57, "Pd–In": 2.6}, "neighbours": {"Pd": "8 Zn (2 at 2.57 and 6 at 2.94 Å) and 3 In at 2.60 Å", "Zn": "4 Pd (1 at 2.57 and 3 at 2.94 Å), 4 Zn (1 at 2.73 and 3 at 2.86 Å) and 3 In at 2.94 Å", "In": "3 Pd at 2.60 Å and 6 Zn at 2.94 Å"}, "shortest_distances_of_other_pairs_Å": {"In–In": 3.93}, "lowest_mixture_of_other_formulas": [{"formula": "PdZn3", "space_group": "I4/mmm", "share_of_atoms": 0.457, "formation_energy_eV_per_atom": -0.376, "structure_is_from": "the Materials Project"}, {"formula": "Pd3In7", "space_group": "Im-3m", "share_of_atoms": 0.357, "formation_energy_eV_per_atom": -0.458, "structure_is_from": "the Materials Project"}, {"formula": "Pd2Zn11", "space_group": "I-43m", "share_of_atoms": 0.186, "formation_energy_eV_per_atom": -0.261, "structure_is_by_analogy": true}], "energy_above_that_mixture_meV_per_atom": 131}, "structure": {"cell": {"a": 4.5, "c": 7.867}, "sites": [["Pd", "2c", "1/3", "2/3", 0.25], ["Zn", "4f", "1/3", "2/3", 0.5762], ["In", "2b", 0, 0, 0.25]], "relaxed_in": "r²SCAN", "before_relaxation": {"source": "a guess, made by putting other elements into a known structure and scaling its cell", "space_group": "P6_3/mmc", "cell": {"a": 4.444, "c": 8.273}, "sites": [["Pd", "2c", "1/3", "2/3", 0.25], ["Zn", "4f", "1/3", "2/3", 0.5768], ["In", "2b", 0, 0, 0.25]]}}, "notes_on_the_results": {"notes": ["No lower state came from starting with parallel spins."]}, "run_times": {"relaxation_and_ground_state": ["The learned potential PET-MAD, first guess at the structure, which DFT may not use (8 atoms): 13 s on 4 vCPUs (Intel Xeon).", "r²SCAN single point, 5 runs (8 atoms): from 7 s (320 k-points, light settings) to 14 s (847 k-points) on 4 vCPUs, summing to 56 s.", "r²SCAN relaxation (8 atoms, 320 k-points, 5 steps): 13 s on 4 vCPUs (Intel Xeon).", "r²SCAN relaxation (8 atoms, 847 k-points, 6 steps): 11 s on 16 vCPUs (AMD EPYC).", "r²SCAN single point with band energies (8 atoms, 405 k-points, bands at 155 k-points): 25 s on 4 vCPUs (Intel Xeon).", "Together these used 10 vCPU-minutes."]}}